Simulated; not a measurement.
{"material": "amorphous Ta₉₀Ti₁₀ oxide", "nominal_atomic_percent": {"O": 71.01, "Ta": 26.09, "Ti": 2.9}, "how_its_cells_were_made": "The learned potential PET-MAD-S 1.6 cooled 6 melts of about 100 atoms (starting temperature 3700 to 4500 K) at 81 to 99 K/ps, with its pressure corrected to DFT's, to 45% of their starting temperature, and then to 300 K in a few ps. VASP, in r²SCAN+rVV10 without spin, then relaxed each glass's atoms and volume at 0 K. Springs kept the hot anions from pairing. So fast a quench leaves more disorder than a real glass has, and the composition may really crystallise or unmix.", "cells": 6, "density": {"method": "The volume that VASP's r²SCAN+rVV10 gave after the learned potential's quench.", "known_error": "It was 4% from the measured density (root mean square) in 45 oxide glasses and dense films.", "g_per_cm3": 7.16}, "thermal_conductivity": {"method": "Calculated by the harmonic theory of Allen and Feldman, in r²SCAN+rVV10 without spin, by our plane-wave PAW DFT code. That relaxed each cell's atoms again at its volume, to 0.003 eV/Å, and found its force constants by perturbation theory, at 500 eV and Γ. They were interpolated to 4×4×4 wavevectors, with the long-ranged forces of the Born charges. A mode's diffusivity sums its couplings to the others by the heat flux, and we gave that sum's delta function a Gaussian's standard deviation of 1.1 meV, which is four spacings of the lower half of the modes. The modes have Bose–Einstein statistics, and the structure is frozen at every temperature. Anharmonicity, the long free paths of sound waves, any electrons' heat and a film's interfaces are left out.", "known_error": "It usually reads low, and it failed its check on films. For about 55 bulk oxide glasses at room temperature, it gave a median 0.8 of the measured value, and 0.65 to 1.1 for eight in ten. About a quarter of those were measured as diffusivities, which we multiplied by our own heat capacities. For 19 oxide and nitride films the median was 0.8 too, but that range was 0.5 to 1.6, and it predicted the changes between one laboratory's films no better than assuming none. In–Zn and In–Ga–Zn oxides read 0.45 to 0.75, and no oxide of Hf or Zr could be checked. Other temperatures are nearly unchecked, and the cold values can be much lower still, as Si₃N₄'s was at 100 K.", "numerical_tests": "In tests on three to fourteen oxide cells each, other k-points, a higher cutoff or HSE06 moved the value at 300 K by under 2%. Twice the atoms moved Al₂O₃'s by 2%, and SiO₂'s by −1 ± 8%. VASP's force constants, with our own sum, agreed within 3% in two cells.", "at_300_k_w_per_m_k": 0.674, "its_standard_error_over_the_cells": 0.02, "by_cell_at_300_k_w_per_m_k": {"1": 0.679, "2": 0.614, "3": 0.671, "4": 0.739, "5": 0.672, "6": 0.668}, "thermal_diffusivity_at_300_k_mm2_per_s": 0.306, "by_temperature_w_per_m_k": {"100 K": 0.354, "150 K": 0.476, "200 K": 0.563, "250 K": 0.627, "300 K": 0.674, "400 K": 0.736, "500 K": 0.773, "600 K": 0.796}}, "minimum_thermal_conductivity": {"method": "Cahill and Pohl's formula, for comparison, with the speeds of sound from Voigt's averages of VASP's r²SCAN+rVV10 elastic constants. For those a learned potential proposed how the ions follow a strain.", "known_error": "For about 75 oxides and nitrides, the value at 300 K was a median 1.0 times the measured one, and 0.7 to 1.6 for eight in ten. Such cells' Young's moduli average about a fifth under the measured ones, so the speeds are probably a tenth low.", "longitudinal_and_transverse_speeds_km_per_s": [4.02, 2.27], "at_300_k_w_per_m_k": 0.77, "at_high_temperature_w_per_m_k": 0.83}, "thermodynamics": {"method": "Our harmonic sums over the same r²SCAN+rVV10 modes of our DFT code, at constant volume.", "known_error": "They weren't checked against measurements. They leave out anharmonicity, expansion, the glass transition and the configurational entropy.", "heat_capacity_j_per_g_k": {"100 K": 0.133, "150 K": 0.195, "200 K": 0.243, "250 K": 0.279, "300 K": 0.307, "400 K": 0.344, "500 K": 0.366, "600 K": 0.379}, "vibrational_entropy_at_300_k_j_per_k_and_mole_of_atoms": 20.2, "zero_point_energy_mev_per_atom": 72.0}, "vibrations": {"method": "Our sums over the same harmonic r²SCAN+rVV10 modes and Allen–Feldman diffusivities of our DFT code, with the cells pooled. A participation ratio is 1 where all atoms share a mode's energy equally.", "known_error": "They weren't checked against measurements. In four cells of various glasses, VASP's wavenumbers agreed within about 5 cm⁻¹ (root mean square). So small a cell describes the lowest band poorly, and overstates a localised mode's participation ratio.", "columns": ["per cent of the modes", "their mean diffusivity in mm²/s", "per cent of the conductivity at 300 K", "their mean participation ratio at Γ", "per cent of the infrared intensity at Γ, by the Born charges of every cell"], "by_wavenumber_per_cm": {"0 to 100": [11.2, 0.488, 23.9, 0.24, 0.8], "100 to 200": [17.4, 0.337, 24.9, 0.36, 5.1], "200 to 300": [16.2, 0.303, 19.3, 0.39, 13.0], "300 to 400": [13.9, 0.274, 13.5, 0.35, 11.9], "400 to 500": [11.6, 0.182, 6.5, 0.25, 11.4], "500 to 600": [7.9, 0.179, 3.6, 0.17, 16.0], "600 to 700": [8.8, 0.23, 4.2, 0.2, 25.9], "700 to 800": [4.0, 0.188, 1.3, 0.17, 9.9], "800 to 900": [3.9, 0.354, 1.8, 0.23, 3.2], "900 to 1000": [4.2, 0.243, 1.0, 0.17, 2.5], "1000 to 1100": [0.9, 0.04, 0.0, 0.07, 0.3]}}, "dielectric_response": {"method": "Perturbation theory in r²SCAN+rVV10 by our DFT code, on a shifted 2×2×2 mesh, with the ions' part from the harmonic modes at Γ. One soft mode can dominate that part in a cell, so these are medians over every cell.", "known_error": "These weren't themselves checked against measurements. In 356 oxide cells both constants were a median 2% above those of a method in VASP, whose static constant erred by about 25% against measured oxides. That one was 1.6 to 1.8 times too high for five of nine films with much La or Zr, and only 0.4 to 0.6 of the four highest measured constants, those of Nb₂O₅, SrTa₂O₆, LaLuO₃ and a bismuth borate.", "electronic_dielectric_constant": 4.34, "static_dielectric_constant": 20.9, "mean_born_charges_e": {"O": -2.54, "Ta": 6.32, "Ti": 5.29}}, "run_times": ["r²SCAN+rVV10 relaxation, perturbation theory with a field and Allen–Feldman sums in our DFT code, 6 runs (100 atoms): 531 to 708 s each on 16 vCPUs (AMD EPYC)."]}